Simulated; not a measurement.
{"formula": "La2PdAu3Si4", "space_group": "P-4m2", "property": "Mössbauer parameters", "of": {"nucleus": "197Au"}, "method": {"name": "r²SCAN", "program": "dft", "known_error": "Those of linear gold(I) were 11 to 38% too small, and those of square-planar gold(III) up to 1.9 mm/s off, most of all where the measured one is near zero."}, "notes": ["Spin–orbit coupling is left out, which can move the gradients at and beside Au. In our tests it moved some heavy elements' by next to nothing, and Bi's in Bi₂Se₃ by over half.", "The line was fitted to shifts from −1.47 to +2.45 mm/s, so one outside that range may be further off."], "caution": "Some of these results are doubtful; see the notes after them.", "structure": {"cell": {"a": 4.382, "c": 10.095}, "sites": [["La", "2g", 0, 0.5, 0.2503], ["Pd", "1a", 0, 0, 0], ["Au", "1b", 0.5, 0.5, 0], ["Au", "2g", 0, 0.5, 0.624], ["Si", "1c", 0.5, 0.5, 0.5], ["Si", "1d", 0, 0, 0.5], ["Si", "2g", 0, 0.5, 0.8735]], "relaxed_in": "r²SCAN", "starting_structure": "a calculated one from the Alexandria database"}, "values": {"sites": {"Au1": {"isomer_shift_mm_per_s": null, "quadrupole_splitting_mm_per_s": -1.24, "Vzz_1e21_V_per_m2": -11.7, "asymmetry": 0, "Vzz_axis": "along c"}, "Au2": {"isomer_shift_mm_per_s": null, "quadrupole_splitting_mm_per_s": -0.3, "Vzz_1e21_V_per_m2": -2.84, "asymmetry": 0.04, "Vzz_axis": "along c (towards a neighbouring Si)"}}}, "ground_state": {"method": "r²SCAN", "program": "dft", "energy_above_hull_meV_per_atom": 36, "magnetic_order": "none"}, "notes_on_the_results": {"notes": ["The parameters are for atoms at rest. Velocities are for the γ ray of 77.3 keV. The splitting has the sign of eQVzz, for the ground level's tabulated quadrupole moment Q of +547 mb (Stone, IAEA, INDC(NDS)-0833, 2021). A site's number counts its element's sites in the structure's order.", "At Au1 the isomer shift comes out as +3.04 mm/s.", "At Au2 the isomer shift comes out as +4.31 mm/s.", "At Au2, a coarser mesh of k-points changes the quadrupole splitting by 0.06 mm/s.", "By Löwdin's projections in the DFT code, Au1's d orbitals hold 9.52 electrons, and dxy + dx²−y² − (dxz + dyz)/2 − dz² is +0.01, with z along the axis of Vzz; Au2's d orbitals hold 9.46 electrons, and dxy + dx²−y² − (dxz + dyz)/2 − dz² is −0.01, with z along the axis of Vzz. These counts move charge from anions to cations, so they compare only between sites with like neighbours, and to about 0.03 electron. A positive imbalance makes Vzz more positive, but uneven p orbitals, which aren't counted, often outweigh it.", "The isomer shift is against a source in Pt, from the density at the nucleus by a straight line that is fitted to the measured shifts of 12 sites. It misses those by nearly a fifth of their range, so the shift isn't given as a value."]}, "run_times": {"this_property": ["r²SCAN single point with electric field gradients (10 atoms, 2,028 k-points): 95 s on 4 vCPUs (Intel Xeon).", "r²SCAN single point with electric field gradients on a coarser k-mesh as a check (10 atoms, 968 k-points): 71 s on 4 vCPUs (Intel Xeon).", "r²SCAN single point (10 atoms, 486 k-points): 33 s on 4 vCPUs (AMD EPYC).", "Together these used 13 vCPU-minutes."]}}